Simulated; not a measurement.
{"formula": "Sc2GaGe2", "space_group": "P4/mbm", "property": "relaxed structure and formation energy", "method": {"name": "r²SCAN", "program": "dft", "known_error": "On alloys and other crystals with few anions or none in our tests, it missed measured formation enthalpies by 0.05 eV per atom and volumes by 1.5% on average. Its competing phases and elements may have used any of our builds. Put on one zero, their energies agreed within 0.13 meV per atom in nine of ten, but about one magnetic run in fifty ended in another state."}, "notes": ["A learned potential took the relaxation's first steps, and DFT finished it. No distortion of lower symmetry was looked for, except any that an order of spins or orbitals brings, so the crystal may be unstable against one.", "The hull is built from a list of measured and predicted phases of these elements, in the same method. Most of those were relaxed by a learned potential and then loosely by DFT, which in a few left the potential's cell as it was.", "In our tests the cohesive energies of 22 transition metals missed by 0.4 eV per atom on average, and a compound carries its elements' errors in proportion.", "The states at the Fermi level are averaged over about 0.1 eV.", "The formation energy is relative to hcp Sc (ferromagnetic in r²SCAN, unlike the real metal; the moments lower that metal by about 40 meV per Sc atom), α-Ga and diamond Ge.", "Our list of phases has no other structure of this formula, so none was compared."], "caution": "Some of these results are doubtful; see the notes after them.", "structure": {"cell": {"a": 6.811, "c": 3.983}, "sites": [["Sc", "4g", 0.1775, 0.6775, 0], ["Ga", "2b", 0, 0, 0.5], ["Ge", "4h", 0.372, 0.872, 0.5]], "relaxed_in": "r²SCAN", "before_relaxation": {"source": "a calculated one from the Alexandria database", "space_group": "P4/mbm", "cell": {"a": 6.857, "c": 4.004}, "sites": [["Sc", "4g", 0.1761, 0.6761, 0], ["Ga", "2b", 0, 0, 0.5], ["Ge", "4h", 0.3705, 0.8705, 0.5]]}}, "values": {"formation_energy_eV_per_atom": -0.673, "energy_above_hull_meV_per_atom": 60, "cohesive_energy_eV_per_atom": 4.4, "band_gap_eV": 0.0, "states_at_fermi_level_per_eV_per_atom": 0.46, "unenhanced_sommerfeld_coefficient_mJ_per_K2_per_mol_of_atoms": 1.09, "density_g_per_cm3": 5.48, "volume_Å3_per_atom": 18.48, "magnetic_order": "none", "dimensions_of_bonding": 3, "is_polar": false, "nearest_neighbours_Å": {"Ge–Ge": 2.47, "Ga–Ge": 2.68, "Sc–Ge": 2.73}, "neighbours": {"Sc": "6 Ge (2 at 2.73 and 4 at 2.90 Å), 4 Ga at 3.20 Å and 5 Sc (1 at 3.42 and 4 at 3.55 Å)", "Ga": "4 Ge at 2.68 Å and 8 Sc at 3.20 Å [cuboctahedron]", "Ge": "1 Ge at 2.47 Å, 2 Ga at 2.68 Å and 6 Sc (2 at 2.73 and 4 at 2.90 Å)"}, "shortest_distances_of_other_pairs_Å": {"Ga–Ga": 3.98}, "lowest_mixture_of_other_formulas": [{"formula": "ScGe", "space_group": "Cmcm", "share_of_atoms": 0.667, "formation_energy_eV_per_atom": -0.895, "structure_is_from": "the Materials Project"}, {"formula": "ScGa3", "space_group": "Pm-3m", "share_of_atoms": 0.267, "formation_energy_eV_per_atom": -0.513, "structure_is_from": "the Materials Project"}, {"formula": "Ge", "share_of_atoms": 0.067}], "energy_above_that_mixture_meV_per_atom": 60}, "notes_on_the_results": {"notes": ["In a separate calculation of its elastic constants at 0 K, a strain lowered the structure's energy, so it came out mechanically unstable. These values are for it undistorted.", "No lower state came from starting with parallel or opposed spins."]}, "run_times": {"relaxation_and_ground_state": ["The learned potential PET-MAD, first guess at the structure, which DFT may not use (10 atoms): 16 s on 4 vCPUs (AMD EPYC).", "r²SCAN single point, 9 runs (10 atoms): from 8 s (225 k-points, light settings) to 29 s (225 k-points, spin-polarised, light settings) on 4 vCPUs (Intel Xeon), summing to 2.5 min.", "r²SCAN single point, 3 runs (20 atoms, 96 k-points, spin-polarised, light settings): 8 to 18 s each on 16 vCPUs (Intel Xeon), summing to 41 s.", "r²SCAN relaxation (10 atoms, 192 k-points, 4 steps): 23 s on 4 vCPUs (Intel Xeon).", "r²SCAN relaxation (10 atoms, 450 k-points, 4 steps): 20 s on 16 vCPUs (Intel Xeon).", "r²SCAN single point with band energies (10 atoms, 224 k-points, bands at 138 k-points): 9 s on 16 vCPUs (Intel Xeon).", "Together these used 31 vCPU-minutes."]}}